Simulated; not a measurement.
{"property": "core-level binding energies and their shifts (XPS)", "surface": "hydroxylated monoclinic ZrO₂(-111), with 4.5 bridging OH per nm²", "species": "CF3COOH (trifluoroacetic acid), after a reaction on the surface. It is split into C2F3O2 (bonded to the surface's Zr) and H (bonded to the surface's O). Within the adsorbate 1 O–H bond opened. Within the slab 1 Zr–O bond opened.", "structure_from": "r²SCAN+rVV10 in our DFT code relaxed it, after a search with a learned potential. That search was for the whole adsorbate and met this product on the way, so other products may lie lower, and the barrier to it wasn't calculated. In that functional it lies at -2.15 eV from the clean slab and the free adsorbate.", "series": ["Core levels of the products of the adsorption of the carboxylic acids, RCOOH, on hydroxylated monoclinic ZrO₂(-111), with 4.5 bridging OH per nm², changing the group R", "Core levels of the products of the adsorption of CF3COOH on hydroxylated crystalline oxides, changing the oxide"], "slab": "The slab was cut from the bulk crystal, with 3 trilayers, of which the lowest is held. Water was split on it, at places that were sought with the learned potential PET-MAD and ranked in r²SCAN+rVV10. Its back has the same ending, which is held too. Here its cell has 13 H, 80 O, 36 Zr, 2 C and 3 F in all, on 1.33 nm², which makes 0.75 of the added species per nm². Every OH bridges two Zr, whereas half of those on the like face of HfO₂ are terminal, so the two differ in their sites as well as their cation.", "definition": "A binding energy is the energy that takes one electron out of that atom's core shell, with the other electrons relaxed and the nuclei held, as in the main line of an X-ray photoelectron spectrum (XPS). It counts from the clean face's vacuum level, with the substrate's own lines held where they are on the clean face, as spectra are aligned in practice. A measured spectrum counts from the sample's Fermi level, and so lies several eV lower, so it's the distances between the lines here, the substrate's included, that compare with one. A shift is this line less the other, so that a positive one is a higher binding energy. Its initial-state part is the change in the depth of the shell's Kohn–Sham level without a hole, and its final-state part is the rest, which is negative where the hole is better screened. Satellites, multiplets and vibrations are left out.", "method": "Plane-wave PAW DFT in VASP 6.6.1, in r²SCAN, HSE06 and PBEsol, all on that one structure, with a cutoff of 450 eV, real-space projectors, Gaussian smearing of 0.05 eV, the Γ point, and the Coulomb kernel cut off across the vacuum. The PAW files are H, O, Zr_sv, C and F. Each energy is the difference of two self-consistent total energies, with and without the hole (ΔSCF). The hole is spherical and has no spin, and the rest of the core is frozen. The runs have no spin. The electron leaves the slab. Our own classical correction turns the thin slab, with a hole in every cell, into a thick solid with one hole. It treats the hole as a charge in a layered dielectric (after Komsa and Pasquarello, Phys. Rev. Lett. 110, 095505, 2013), whose permittivity is the slab's own answer to a field in r²SCAN. With a hole the bands' fillings are held, with few or no empty bands, so VASP's warnings of too few bands and of their order are expected. The energy is minimised until a step gains under 3 meV, or for at most 16 steps (twice, if those still gain over 30), in PBEsol from the ground state's orbitals, and then in each other functional from the last one's. That aims at the state which grows out of the ground state, though where the hole pulls an empty level down, electrons can drift into it. Charges are Bader's, from critic2, and count the hole's own. They're only a rough guide to a shift, since a hole makes its atom's basin swell, and the border between two atoms of one element moves easily. So a species' gain of Bader electrons overstates what the hole draws from the slab, most of all where its atom is bonded to the surface. A bond here is a distance within about 0.4 Å of the sum of two covalent radii.", "scale": "The calculation gives only differences, so each functional is made to match one measured line of each element, which no shift depends on: F 1s at 694.31 eV in HF gas (as given by Beach, 1985); O 1s at 539.9 eV in H2O gas (as given by Ozaki et al., 2016); C 1s at 290.84 eV in CH4 gas (as given by Wang and Chong, 2025); Zr 3d5/2 at 178.8 eV from the Fermi level in zirconium (as given by the X-Ray Data Booklet), with HSE06 made to match r²SCAN on ZrCl4 gas instead. ", "known_errors": "Our lab check was on OH, water and small molecules on oxides, half of them on TiO₂. r²SCAN missed 14 measured shifts between two lines of one element in one sample by 0.30 eV on average, or 11% of their mean size (HSE06 by 0.31 eV and PBEsol by 0.29 eV), and by 1.1 at most, and had the right sign in 14 of the 14 of 0.2 eV or more. It missed 4 distances between lines of unlike elements by 0.34 eV on average, or 0.16% (HSE06 by 0.26 eV and PBEsol by 0.53 eV), and by 0.5 at most. That met our own marks. It had no case like this one, with such a species on this sort of substrate, so these values' errors may be larger. A transition metal's own line in a compound is less sure: r²SCAN missed 6 measured shifts of Ti, Cr, Fe and Co between gases by 0.45 eV on average, or 18% (HSE06 by 0.30 eV). The scale of Zr is set in a metallic crystal, and carries over to other materials less well. On such scales r²SCAN's binding energies of gases were off from measurements by -0.1 to +0.1 eV for Sn, -1.2 to -0.3 eV for Ti, -1.1 to -0.3 eV for Cr, +0.3 to +0.4 eV for Fe and +0.2 to +0.9 eV for Co (at most 0.3%), and no other element was tested. A distance between such a line and another element's has that error too, and shifts between like compounds should be surer. On the molecules by which we chose the PAW files, r²SCAN's shifts differed on average from those of all-electron PySCF, whose whole core relaxes, by 0.03 eV for F (3%; 8 molecules; 0.01 eV in the final-state part alone), 0.03 eV for O (2%; 8 molecules; 0.05 eV in the final-state part alone), 0.05 eV for C (1%; 10 molecules; 0.03 eV in the final-state part alone) and 0.05 eV for Zr (2%; 4 molecules; 0.05 eV in the final-state part alone). In tests on a few insulators and semiconductors, a line moved by 0.03 eV on average and 0.16 at most with the holes twice as far apart, at the same coverage (21 holes, in PBEsol); by 0.03 eV on average and 0.10 at most with a thicker slab (9 holes, in PBEsol); by 0.01 eV on average and 0.08 at most with a finer k-mesh (15 holes, in PBEsol); by 0.03 eV on average and 0.13 at most with a cutoff of 600 eV and exact projectors (9 holes, in r²SCAN). Between our thin slabs of one compound, the distance of the substrate's own lines from each other varies by up to about 0.4 eV (0.7 in SrTiO₃). No shift of a surface species from a free molecule was checked against measurements, and such a one also has the error of the face's vacuum level. The lines are for this coverage, and include the field of the species in the other cells. In three PBEsol tests outside metals, a quarter of the coverage moved a line by 0.14 to 0.37 eV, or 14 to 27% of the species' change to the vacuum level. A line also depends on its structure: bonds 0.02 Å shorter moved one molecule's Hf 4f by 0.22 eV.", "substrate": {"about": "Its own lines are of a hole on one atom near the clean slab's middle, which is only 5 Å under its outermost atoms, moved by their initial-state shifts to the mean of that element's atoms there.", "binding_energy_eV": {"Zr 3d5/2": {"r²SCAN": 186.1, "HSE06": 186.12, "PBEsol": 185.78}, "O 1s": {"r²SCAN": 534.66, "HSE06": 534.63, "PBEsol": 534.83}}, "standard_deviation_of_those_atoms'_levels_in_r²SCAN_eV": {"Zr": 0.05, "O": 0.22}, "electronic_permittivity_in_the_slab's_middle_in_r²SCAN": 4.9, "change_of_the_vacuum_level_from_the_clean_face's_in_r²SCAN_eV": 0.21}, "lines": [{"line": "F 1s", "atom": "F1", "which_is": "F in C2F3O2, bonded to C, and to Zr of the surface", "atoms_like_it_with_itself": 1, "bond_lengths_ang": {"C": [1.38], "surface Zr": [2.59]}, "height_over_the_clean_face's_outermost_heavy_atom_ang": 0.9, "binding_energy_eV": {"r²SCAN": 693.15, "HSE06": 693.18, "PBEsol": 693.05}, "shifts": [{"from": "free CF3COOH's F bonded to C", "eV": {"r²SCAN": -1.42, "HSE06": -1.44, "PBEsol": -1.49}, "initial-state_part_in_r²SCAN_eV": 0.26, "final-state_part_in_r²SCAN_eV": -1.68}], "in_r²SCAN": {"bader_charge_without_and_with_the_hole_e": [-0.68, 0.04], "species'_gain_of_bader_electrons_with_the_hole": 0.1, "correction_for_the_hole's_images_already_included_eV": 2.63}}, {"line": "O 1s", "atom": "O2", "which_is": "O in C2F3O2, bonded to C, and to Zr of the surface", "atoms_like_it_with_itself": 1, "bond_lengths_ang": {"C": [1.26], "surface Zr": [2.24]}, "height_over_the_clean_face's_outermost_heavy_atom_ang": 0.5, "binding_energy_eV": {"r²SCAN": 537.08, "HSE06": 537.05, "PBEsol": 537.09}, "shifts": [{"from": "the substrate's own line", "eV": {"r²SCAN": 2.42, "HSE06": 2.42, "PBEsol": 2.26}, "initial-state_part_in_r²SCAN_eV": 1.19, "final-state_part_in_r²SCAN_eV": 1.23}, {"from": "free CF3COOH's O bonded to C", "eV": {"r²SCAN": -2.38, "HSE06": -2.44, "PBEsol": -2.39}, "initial-state_part_in_r²SCAN_eV": -0.48, "final-state_part_in_r²SCAN_eV": -1.9}], "in_r²SCAN": {"bader_charge_without_and_with_the_hole_e": [-1.27, -0.73], "species'_gain_of_bader_electrons_with_the_hole": 0.18, "correction_for_the_hole's_images_already_included_eV": 2.53}}, {"line": "C 1s", "atom": "C3", "which_is": "C in C2F3O2, bonded to 2 O and C", "atoms_like_it_with_itself": 1, "bond_lengths_ang": {"O": [1.23, 1.26], "C": [1.55]}, "height_over_the_clean_face's_outermost_heavy_atom_ang": 1.2, "doubt": "Its energy was slow to settle, probably as electrons drifted into a level that the hole pulls down. So every functional's value may include some or all of that transfer, and a measured line may be split, or lie higher. ", "binding_energy_eV": {"r²SCAN": 293.94, "HSE06": 294.32, "PBEsol": 293.78}, "shifts": [{"from": "free CF3COOH's C bonded to 2 O and C", "eV": {"r²SCAN": -2.46, "HSE06": -2.34, "PBEsol": -2.46}, "initial-state_part_in_r²SCAN_eV": -0.53, "final-state_part_in_r²SCAN_eV": -1.93}], "in_r²SCAN": {"bader_charge_without_and_with_the_hole_e": [1.81, 0.58], "species'_gain_of_bader_electrons_with_the_hole": 0.32, "correction_for_the_hole's_images_already_included_eV": 2.51}}, {"line": "F 1s", "atom": "F4", "which_is": "F in C2F3O2, bonded to C", "atoms_like_it_with_itself": 2, "bond_lengths_ang": {"C": [1.32]}, "height_over_the_clean_face's_outermost_heavy_atom_ang": 3.0, "binding_energy_eV": {"r²SCAN": 693.53, "HSE06": 693.58, "PBEsol": 693.45}, "shifts": [{"from": "free CF3COOH's F bonded to C", "eV": {"r²SCAN": -1.05, "HSE06": -1.04, "PBEsol": -1.09}, "initial-state_part_in_r²SCAN_eV": 0.02, "final-state_part_in_r²SCAN_eV": -1.07}], "in_r²SCAN": {"bader_charge_without_and_with_the_hole_e": [-0.66, 0.08], "species'_gain_of_bader_electrons_with_the_hole": 0.11, "range_of_the_like_atoms'_initial-state_shifts_from_this_one_eV": [0.0, 0.07], "correction_for_the_hole's_images_already_included_eV": 2.85}}, {"line": "O 1s", "atom": "O5", "which_is": "O in C2F3O2, bonded to C", "atoms_like_it_with_itself": 1, "bond_lengths_ang": {"C": [1.23]}, "hydrogen_bonds": ["accepted from O, 2.11 Å from the H", "accepted from O, 1.79 Å from the H"], "height_over_the_clean_face's_outermost_heavy_atom_ang": 1.5, "binding_energy_eV": {"r²SCAN": 537.11, "HSE06": 537.1, "PBEsol": 537.12}, "shifts": [{"from": "the substrate's own line", "eV": {"r²SCAN": 2.45, "HSE06": 2.46, "PBEsol": 2.29}, "initial-state_part_in_r²SCAN_eV": 1.11, "final-state_part_in_r²SCAN_eV": 1.34}, {"from": "free CF3COOH's O bonded to C", "eV": {"r²SCAN": -2.35, "HSE06": -2.4, "PBEsol": -2.37}, "initial-state_part_in_r²SCAN_eV": -0.56, "final-state_part_in_r²SCAN_eV": -1.79}], "in_r²SCAN": {"bader_charge_without_and_with_the_hole_e": [-1.2, -0.69], "species'_gain_of_bader_electrons_with_the_hole": 0.19, "correction_for_the_hole's_images_already_included_eV": 2.61}}, {"line": "C 1s", "atom": "C6", "which_is": "C in C2F3O2, bonded to 3 F and C", "atoms_like_it_with_itself": 1, "bond_lengths_ang": {"F": [1.32, 1.33, 1.38], "C": [1.55]}, "height_over_the_clean_face's_outermost_heavy_atom_ang": 1.8, "doubt": "Its energy was slow to settle, probably as electrons drifted into a level that the hole pulls down. So every functional's value may include some or all of that transfer, and a measured line may be split, or lie higher. ", "binding_energy_eV": {"r²SCAN": 297.49, "HSE06": 297.79, "PBEsol": 297.23}, "shifts": [{"from": "free CF3COOH's C bonded to 3 F and C", "eV": {"r²SCAN": -1.64, "HSE06": -1.59, "PBEsol": -1.68}, "initial-state_part_in_r²SCAN_eV": -0.18, "final-state_part_in_r²SCAN_eV": -1.46}], "in_r²SCAN": {"bader_charge_without_and_with_the_hole_e": [1.82, 0.91], "species'_gain_of_bader_electrons_with_the_hole": 0.15, "correction_for_the_hole's_images_already_included_eV": 2.69}}, {"line": "Zr 3d5/2", "atom": "Zr7", "which_is": "surface Zr bonded to 6 O, and to O of the species", "atoms_like_it_with_itself": 1, "bond_lengths_ang": {"O": [2.09, 2.1, 2.14, 2.17, 2.18, 2.24], "species O": [2.24]}, "height_over_the_clean_face's_outermost_heavy_atom_ang": -1.7, "binding_energy_eV": {"r²SCAN": 186.31, "HSE06": 186.34, "PBEsol": 185.98}, "shifts": [{"from": "the substrate's own line", "eV": {"r²SCAN": 0.2, "HSE06": 0.22, "PBEsol": 0.19}, "initial-state_part_in_r²SCAN_eV": 0.12, "final-state_part_in_r²SCAN_eV": 0.08}], "in_r²SCAN": {"bader_charge_without_and_with_the_hole_e": [2.66, 2.71], "correction_for_the_hole's_images_already_included_eV": 2.22}}, {"line": "O 1s", "atom": "O8", "which_is": "surface O bonded to 2 H and Zr", "atoms_like_it_with_itself": 1, "bond_lengths_ang": {"H": [0.97, 0.99], "Zr": [2.29]}, "hydrogen_bonds": ["donated to O, 1.79 Å from the H"], "height_over_the_clean_face's_outermost_heavy_atom_ang": 0.9, "binding_energy_eV": {"r²SCAN": 538.38, "HSE06": 538.4, "PBEsol": 538.27}, "shifts": [{"from": "the substrate's own line", "eV": {"r²SCAN": 3.72, "HSE06": 3.77, "PBEsol": 3.44}, "initial-state_part_in_r²SCAN_eV": 1.69, "final-state_part_in_r²SCAN_eV": 2.03}], "in_r²SCAN": {"bader_charge_without_and_with_the_hole_e": [-1.33, -0.86], "correction_for_the_hole's_images_already_included_eV": 2.53}}, {"line": "Zr 3d5/2", "atom": "Zr9", "which_is": "surface Zr bonded to 6 O, and to F of the species", "atoms_like_it_with_itself": 1, "bond_lengths_ang": {"O": [1.99, 2.06, 2.09, 2.12, 2.17, 2.3], "species F": [2.59]}, "height_over_the_clean_face's_outermost_heavy_atom_ang": -1.6, "binding_energy_eV": {"r²SCAN": 185.85, "HSE06": 185.87, "PBEsol": 185.56}, "shifts": [{"from": "the substrate's own line", "eV": {"r²SCAN": -0.25, "HSE06": -0.26, "PBEsol": -0.22}, "initial-state_part_in_r²SCAN_eV": -0.37, "final-state_part_in_r²SCAN_eV": 0.12}], "in_r²SCAN": {"bader_charge_without_and_with_the_hole_e": [2.63, 2.69], "correction_for_the_hole's_images_already_included_eV": 2.2}}], "agreement_of_the_functionals": {"shifts_whose_sign_they_agree_on": 11, "shifts_whose_sign_they_disagree_on": 0, "their_mean_span": "0.11 eV, or 6% of the shifts' mean size"}, "clean_face's_top_atoms'_binding_energies_in_r²SCAN_eV": ["O bonded to H and 2 Zr, 0.0 Å deep: 535.68", "O bonded to H and 2 Zr, 0.3 Å deep: 536.22", "Zr bonded to 7 O, 1.2 Å deep: 186.55", "O bonded to 3 Zr, 1.2 Å deep: 534.07", "Zr bonded to 6 O, 1.7 Å deep: 185.88", "O bonded to 4 Zr, 2.6 Å deep: 534.58", "Zr bonded to 7 O, 2.0 Å deep: 186.24", "O bonded to 3 Zr, 1.8 Å deep: 534.34", "O bonded to 3 Zr, 2.8 Å deep: 534.17"], "structure": {"about": "In Å, with z along the outward normal. The atoms with lines are numbered, and the rest of the species and the slab's nearest atoms follow.", "cell_ang": [[11.97, 0.0, 0.0], [-4.981, 11.115, 0.0], [0.0, 0.0, 24.0]], "atoms": ["F1 0.00 0.00 0.00", "O2 2.83 -1.31 -0.42", "C3 2.31 -0.39 0.28", "F4 0.69 -0.24 2.04", "O5 2.78 0.71 0.56", "C6 0.88 -0.68 0.81", "Zr7 2.94 -1.40 -2.66", "O8 5.39 0.08 -0.01", "Zr9 -0.20 -0.17 -2.58", "F 0.55 -1.97 0.76", "H 5.22 -0.87 0.11", "H 4.53 0.52 0.19", "O -0.21 -0.47 -4.54", "O -0.60 1.82 -2.24", "O 0.96 -1.99 -2.36", "O -1.48 -1.66 -1.85", "O 3.32 -3.36 -3.30", "H 1.92 2.34 -0.46", "O 1.83 0.43 -2.50", "O 4.17 0.20 -3.47", "O 4.97 -1.83 -2.02", "O 2.52 -1.42 -4.86", "Zr 5.97 0.19 -2.22", "O -2.34 0.33 -3.29", "H 1.77 -3.88 -0.67", "O 4.87 2.03 -1.86", "O -4.32 -0.89 -1.26", "H -3.85 -0.36 -0.60", "O 1.92 2.94 -1.22", "O 1.27 -4.50 -1.21", "O 7.40 1.77 -2.15", "Zr 3.65 -3.26 -5.40", "Zr -2.00 0.46 -5.38", "Zr -3.23 -1.66 -2.97"]}, "run_times": ["the ground state of a slab in VASP, in PBEsol and then r²SCAN and then HSE06, with its answer to a field (134 atoms): 4,436 s on 16 vCPUs (AMD EPYC).", "a core hole of a slab in VASP, in PBEsol and then r²SCAN and then HSE06, 9 runs (134 atoms): 1,428 to 4,486 s each on 16 vCPUs (AMD EPYC, Intel Xeon)."]}